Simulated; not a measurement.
{"material": "amorphous Si₅₈Ca₄₂ oxide", "nominal_atomic_percent": {"Ca": 16.28, "O": 61.24, "Si": 22.48}, "how_its_cells_were_made": "The learned potential PET-MAD-S 1.6 cooled 6 melts of about 98 atoms (starting temperature 3600 to 4100 K) at 78 to 91 K/ps, with its pressure corrected to DFT's, to 45% of their starting temperature, and then to 300 K in a few ps. VASP, in r²SCAN+rVV10 without spin, then relaxed each glass's atoms and volume at 0 K. Springs kept the hot anions from pairing. So fast a quench leaves more disorder than a real glass has, and the composition may really crystallise or unmix.", "cells": 6, "density": {"method": "The volume that VASP's r²SCAN+rVV10 gave after the learned potential's quench.", "known_error": "It was 4% from the measured density (root mean square) in 45 oxide glasses and dense films.", "g_per_cm3": 2.74}, "thermal_conductivity": {"method": "Calculated by the harmonic theory of Allen and Feldman, in r²SCAN+rVV10 without spin, by our plane-wave PAW DFT code. That relaxed each cell's atoms again at its volume, to 0.003 eV/Å, and found its force constants by perturbation theory, at 500 eV and Γ. They were interpolated to 4×4×4 wavevectors, with the long-ranged forces of the Born charges. A mode's diffusivity sums its couplings to the others by the heat flux, and we gave that sum's delta function a Gaussian's standard deviation of 1.3 meV, which is four spacings of the lower half of the modes. The modes have Bose–Einstein statistics, and the structure is frozen at every temperature. Anharmonicity, the long free paths of sound waves, any electrons' heat and a film's interfaces are left out.", "known_error": "It usually reads low, and it failed its check on films. For about 55 bulk oxide glasses at room temperature, it gave a median 0.8 of the measured value, and 0.65 to 1.1 for eight in ten. About a quarter of those were measured as diffusivities, which we multiplied by our own heat capacities. For 19 oxide and nitride films the median was 0.8 too, but that range was 0.5 to 1.6, and it predicted the changes between one laboratory's films no better than assuming none. In–Zn and In–Ga–Zn oxides read 0.45 to 0.75, and no oxide of Hf or Zr could be checked. Other temperatures are nearly unchecked, and the cold values can be much lower still, as Si₃N₄'s was at 100 K.", "numerical_tests": "In tests on three to fourteen oxide cells each, other k-points, a higher cutoff or HSE06 moved the value at 300 K by under 2%. Twice the atoms moved Al₂O₃'s by 2%, and SiO₂'s by −1 ± 8%. VASP's force constants, with our own sum, agreed within 3% in two cells.", "cautions": ["Some of these results are doubtful; see the notes after them."], "at_300_k_w_per_m_k": 0.839, "its_standard_error_over_the_cells": 0.01, "by_cell_at_300_k_w_per_m_k": {"1": 0.826, "2": 0.825, "3": 0.866, "4": 0.797, "5": 0.871, "6": 0.848}, "thermal_diffusivity_at_300_k_mm2_per_s": 0.418, "by_temperature_w_per_m_k": {"100 K": 0.461, "150 K": 0.619, "200 K": 0.72, "250 K": 0.789, "300 K": 0.839, "400 K": 0.906, "500 K": 0.947, "600 K": 0.973}, "notes_on_the_results": {"cautions": ["In cell 4, some interpolated modes away from Γ are imaginary, and are left out."]}}, "minimum_thermal_conductivity": {"method": "Cahill and Pohl's formula, for comparison, with the speeds of sound from Voigt's averages of VASP's r²SCAN+rVV10 elastic constants. For those a learned potential proposed how the ions follow a strain.", "known_error": "For about 75 oxides and nitrides, the value at 300 K was a median 1.0 times the measured one, and 0.7 to 1.6 for eight in ten. Such cells' Young's moduli average about a fifth under the measured ones, so the speeds are probably a tenth low.", "longitudinal_and_transverse_speeds_km_per_s": [5.96, 3.23], "at_300_k_w_per_m_k": 1.0, "at_high_temperature_w_per_m_k": 1.2}, "thermodynamics": {"method": "Our harmonic sums over the same r²SCAN+rVV10 modes of our DFT code, at constant volume.", "known_error": "They weren't checked against measurements. They leave out anharmonicity, expansion, the glass transition and the configurational entropy.", "heat_capacity_j_per_g_k": {"100 K": 0.293, "150 K": 0.446, "200 K": 0.565, "250 K": 0.658, "300 K": 0.733, "400 K": 0.842, "500 K": 0.913, "600 K": 0.96}, "vibrational_entropy_at_300_k_j_per_k_and_mole_of_atoms": 16.9, "zero_point_energy_mev_per_atom": 88.2}, "vibrations": {"method": "Our sums over the same harmonic r²SCAN+rVV10 modes and Allen–Feldman diffusivities of our DFT code, with the cells pooled. A participation ratio is 1 where all atoms share a mode's energy equally.", "known_error": "They weren't checked against measurements. In four cells of various glasses, VASP's wavenumbers agreed within about 5 cm⁻¹ (root mean square). So small a cell describes the lowest band poorly, and overstates a localised mode's participation ratio.", "columns": ["per cent of the modes", "their mean diffusivity in mm²/s", "per cent of the conductivity at 300 K", "their mean participation ratio at Γ", "per cent of the infrared intensity at Γ, by the Born charges of every cell"], "by_wavenumber_per_cm": {"0 to 100": [6.7, 0.827, 19.6, 0.4, 0.7], "100 to 200": [16.3, 0.589, 33.0, 0.41, 3.4], "200 to 300": [15.7, 0.432, 21.7, 0.41, 6.9], "300 to 400": [13.1, 0.293, 11.0, 0.41, 7.7], "400 to 500": [12.1, 0.262, 7.8, 0.4, 11.4], "500 to 600": [6.9, 0.185, 2.8, 0.32, 4.6], "600 to 700": [3.7, 0.138, 0.9, 0.23, 2.7], "700 to 800": [4.7, 0.144, 0.9, 0.19, 4.6], "800 to 900": [2.6, 0.055, 0.1, 0.08, 6.8], "900 to 1000": [7.2, 0.136, 0.8, 0.15, 23.5], "1000 to 1100": [8.5, 0.21, 1.1, 0.18, 21.7], "1100 to 1200": [2.5, 0.236, 0.3, 0.1, 5.5], "1200 to 1300": [0.2, 0.049, 0.0, 0.02, 0.6]}}, "dielectric_response": {"method": "Perturbation theory in r²SCAN+rVV10 by our DFT code, on a shifted 2×2×2 mesh, with the ions' part from the harmonic modes at Γ. One soft mode can dominate that part in a cell, so these are medians over every cell.", "known_error": "These weren't themselves checked against measurements. In 356 oxide cells both constants were a median 2% above those of a method in VASP, whose static constant erred by about 25% against measured oxides. That one was 1.6 to 1.8 times too high for five of nine films with much La or Zr, and only 0.4 to 0.6 of the four highest measured constants, those of Nb₂O₅, SrTa₂O₆, LaLuO₃ and a bismuth borate.", "electronic_dielectric_constant": 2.61, "static_dielectric_constant": 8.17, "mean_born_charges_e": {"Ca": 2.35, "O": -1.76, "Si": 3.09}}, "run_times": ["r²SCAN+rVV10 relaxation, perturbation theory with a field and Allen–Feldman sums in our DFT code, 6 runs (98 to 101 atoms): 312 to 490 s each on 16 vCPUs (AMD EPYC)."]}